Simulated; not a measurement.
{"formula": "Pd6Cu2Ag", "space_group": "Fmmm", "property": "plasma frequency and Fermi velocity", "method": {"name": "r²SCAN", "program": "The DFT code and BoltzTraP2 26.3.1", "known_error": "In our tests on 28 metals, its plasma frequencies missed the measured ones by 13% in the median and were mostly too high, most of all in the magnets Fe and FeSn, at 1.7 and 2.6 times the measured."}, "notes": ["BoltzTraP2 interpolated the bands from 5040 irreducible k-points. The sums over the Fermi surface are at 300 K, without spin–orbit coupling. The plasma frequency is Drude's, unscreened. All electrons are taken to have one mean free path λ, which isn't calculated. Correlations that make electrons heavier are left out."], "values": {"plasma_frequency_eV": 5.76, "rms_fermi_velocity_1e5_m_per_s": 4.95, "resistivity_times_mean_free_path_1e-16_ohm_m2": 8.97, "lowest_plasma_frequency_eV": 5.33, "highest_plasma_frequency_eV": 6.14, "resistivity_times_mean_free_path_along_best_axis_1e-16_ohm_m2": 7.79, "resistivity_times_mean_free_path_along_worst_axis_1e-16_ohm_m2": 11.5}, "structure": {"cell": {"a": 3.856, "b": 11.634, "c": 11.601}, "sites": [["Pd", "8i", 0, 0, 0.334], ["Pd", "16m", 0, 0.1692, 0.1618], ["Cu", "8h", 0, 0.3296, 0], ["Ag", "4a", 0, 0, 0]], "relaxed_in": "r²SCAN", "starting_structure": "a calculated one from the Alexandria database"}, "ground_state": {"method": "r²SCAN", "program": "dft", "energy_above_hull_meV_per_atom": 29, "magnetic_order": "none"}, "notes_on_the_results": {"notes": ["The plasma frequency is 6.14 eV along a, 5.79 along b and 5.33 along c, with a root mean square of 5.76. On their own k-mesh, these sums have 0.75 states per eV and atom at the Fermi level.", "The resistivity times λ is 7.79 × 10⁻¹⁶ Ω m² along a, 8.41 along b and 11.5 along c, with a harmonic mean of 8.97."]}, "run_times": {"this_property": ["r²SCAN single point with band energies (9 atoms, 375 k-points, bands at 121 k-points): 17 s on 4 vCPUs (AMD EPYC).", "r²SCAN single point with band energies, 15 runs (9 atoms, 375 k-points): from 12 s (bands at 594 k-points) to 25 s (bands at 320 k-points) on 16 vCPUs, summing to 4.6 min.", "BoltzTraP2, band interpolation and Boltzmann transport, 4 runs (9 atoms, 11 bands): from 14 s (121 irreducible k-points) to 34 s (1,781 irreducible k-points) on 4 vCPUs (AMD EPYC), summing to 76 s.", "BoltzTraP2, band interpolation and Boltzmann transport (9 atoms, 11 bands, 5,040 irreducible k-points): 1.8 min on 32 vCPUs (AMD EPYC).", "Together these used 2.3 vCPU-hours."]}}